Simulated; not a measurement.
{"formula": "CuGaOS", "space_group": "P2_1/c", "property": "point defect", "of": {"defect": "N on O's site"}, "method": {"name": "r²SCAN supercell at one k-point, searched from several starting structures in PBEsol, corrected for its size, and set against HSE06's band edges", "program": "VASP 6.6.1, with our DFT code for the band edges and the permittivity, and pydefect 0.10.1 for the correction", "known_error": "Twenty-four acceptors' levels were 0.26 eV from measured ones on average, and mostly too deep; formation energies were 0.5 eV off for Schottky and Frenkel pairs, nearly all in halides, and a like calculation of neutral oxygen vacancies was 0.8 eV off."}, "notes": ["Charges from +1 to −1 were calculated, in a supercell of 64 atoms whose images lie 10.5 Å apart. There, at one mean-value k-point, away from Γ, VASP relaxed eight defect structures with PBEsol, and then, with r²SCAN, the best at each charge that the defect held. A relaxation stops, often at its first step in the second functional, once it is predicted to gain under 4 meV more in the first or 8 meV in the second, and that gain is counted. One that runs out of steps may have up to 50 meV left. The size correction (after Kumagai and Oba) uses a static permittivity of 8.4 to 11.0 by axis, from our DFT code's perturbation theory with r²SCAN. That functional gives this crystal a direct gap of only 0.44 eV, so the permittivity is a rough one, from a coarse k-mesh that avoids the points of high symmetry.", "Only the nearest neighbours are listed, so longer bonds may be left out.", "The remaining notes are on the crystal's structure and ground state.", "r²SCAN puts Cu's and Ag's filled d levels too high, so such a compound's gap is typically 0.6 to 1.1 eV too narrow, and can close."], "caution": "Some of these results are doubtful; see the notes after them.", "values": {"host_band_gap_eV": 1.34, "stable_charges": [0, -1], "transition_levels": [{"charges": "0/-1", "above_valence_band_eV": 0.13, "below_conduction_band_eV": 1.21, "kind": "shallow acceptor"}], "formation_energy_with_fermi_level_at_valence_band_top_eV": {"0": 2.26, "-1": 2.39}, "formation_energy_with_fermi_level_in_mid_gap_eV": 1.72, "growth_for_these_energies": {"favours_the_defect": "most", "chemical_potentials_from_elements_at_0_K_eV": {"N": -1.03, "O": -2.47}, "in_equilibrium_with": ["the phases into which the crystal would decompose, in its place", "elemental Cu", "N₂ gas at 1000 K and 1 bar", "solid Cu₃S₂ (structure by analogy)", "solid Ga₂O₃ from the Materials Project", "solid CuGaS₂ from the Materials Project"]}}, "structure": {"cell": {"a": 8.685, "b": 5.255, "c": 5.884, "beta": 86.36}, "sites": [["Cu", "4e", 0.0231, 0.2452, 0.4938], ["Ga", "4e", 0.3911, 0.0846, 0.6725], ["O", "4e", 0.468, 0.1907, 0.3785], ["S", "4e", 0.1461, 0.5139, 0.2384]], "relaxed_in": "r²SCAN", "starting_structure": "a calculated one from the Open Quantum Materials Database"}, "ground_state": {"method": "r²SCAN", "program": "our DFT code", "energy_above_hull_meV_per_atom": 90, "magnetic_order": "none"}, "notes_on_the_results": {"notes": ["Aligned by the mean electrostatic potential, HSE06's valence-band top lies 0.66 eV below r²SCAN's, and its conduction-band bottom 0.23 eV above r²SCAN's, whose gap is 0.45 eV with the supercell's settings. Unless it is said below, a deep level stays put while those edges move, so its depth changes by that edge's shift.", "The level (0/−1) is shallow: no deeper state of its hole was found by a search that began in PBEsol, and a hydrogen-like model with a calculated band mass of 0.82 free-electron masses binds it by roughly 0.13 eV.", "At a charge of −1, it has 3 Ga at 1.82 to 1.88 Å, where O had 3 Ga at 1.85 to 1.91 Å, and lies 0.3 Å off the site.", "These energies put the crystal 90 meV per atom above its competing phases of other formulas, so it is taken as level with them, which narrows the chemical potentials' range or fixes them.", "N₂ and O₂ are taken as no richer than at 1000 K and 1 bar, and all else is at 0 K. No growth is in equilibrium with so unstable a crystal. Its own atoms' chemical potentials are on average 0.09 eV higher than those that are used, and one element's may be many times that, which would shift the formation energies, but not the levels."]}, "run_times": {"this_property": ["Our DFT code, r²SCAN single point (16 atoms, 36 k-points): 6 s on 4 vCPUs (AMD EPYC 9R45).", "Our DFT code, HSE06 single point (16 atoms, 75 k-points): 1.7 min on 16 vCPUs (Intel Xeon).", "Our DFT code, r²SCAN single point with band energies (16 atoms, 80 k-points, bands at 4 k-points): 20 s on 4 vCPUs (Intel Xeon).", "Our DFT code, r²SCAN DFPT permittivity and Born charges with their ground state (16 atoms, 32 k-points): 90 s on 16 vCPUs (AMD EPYC).", "Our DFT code, r²SCAN DFPT Γ-point phonons with their ground state (16 atoms, 32 k-points): 19 min on 16 vCPUs (Intel Xeon).", "pydefect, finite-size charge corrections, 7 runs: 3 to 4 s each on 4 vCPUs (AMD EPYC), summing to 25 s.", "Its runs, timed or not, include those on the perfect crystal, and any on an element, but not those behind its hull of competing phases."]}}